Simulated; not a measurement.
{"material": "Pd₃Sn on Si(110)", "family": "metallic compounds on silicon and germanium", "design": {"semiconductor": "Si", "face": "(110)", "contact": "Pd3Sn"}, "name": "Pd₃Sn on Si(110)", "semiconductor": "Si", "semiconductor_face": "(110)", "contact": "Pd3Sn", "contact_structure": "relaxed from COD 9004160", "contact_space_group": "Pm-3m", "spin": "none, so any magnetic order is left out", "terminating_element": null, "segregated_element": null, "method": "Periodic cells of alternating semiconductor and contact, each with two interfaces and its own orientation of the contact, which takes the strain. The learned potential PET-MAD chose each cell's endings and arrangement. Our DFT code then relaxed all but the semiconductor's middle in r²SCAN (PAW, 480 eV). A barrier joins r²SCAN's Fermi level to the bulk's HSE06 band edges through the electrostatic potential in that middle, with spin–orbit coupling in the valence edge. It and the interface energy are means of the cell's two interfaces. The interface energy is against the bulk semiconductor and the strained contact, whose strain energy is the learned potential's, at the chemical potentials given, which are in the middle of any range that is left free, and against the pure element for any added atoms. That with no reservoir has each cell at the potentials that favour it least, of those that the two crystals allow. A relaxation has settled once its forces are under 0.12 eV/Å and the next step promises under 0.03 eV, or once they are under 0.35 eV/Å and two steps have gained under 0.03 eV.", "check_against_measurements": {"summary": "This method failed its comparison with measurements on such contacts. Against published barriers of 12 compound contacts on Si and Ge, half of them sputtered nitrides and most with one reading, it was 0.30 eV off (root mean square). The difference between two contacts was 0.36 eV off, which is worse than the 0.26 eV of predicting none, and had the right sign in only 7 of 18 pairs that differ by 0.2 eV or more. Three of the nitrides, including the worst miss, had an amorphous layer at the interface, which the calculation lacks, but it fails without them too. SiGe and interface energies are unchecked. So these values are this method's, and aren't known to be a real contact's.", "properties": {}}, "notes": ["every interface is clean and at 0 K; the search lets the outer 3 to 4 Å of each crystal mix, which for a reactive metal can take up most or all of the contact, as that may be only 11 Å thick", "the search is short and can miss the lowest arrangement, and the barriers have no image lowering or band bending", "the k-mesh is shifted to leave out the zone's centre, so states at a band's very edge aren't sampled; a negative barrier means that the Fermi level lies in the band, and its size is rough", "VASP supplied the band edges' small steps from the k-mesh to the true extrema, and the spin–orbit shift"], "caution": "Some of these results are doubtful; see the notes after them.", "electron_barrier_eV": 0.58, "hole_barrier_eV": 0.54, "hse06_band_gap_eV": 1.12, "interface_energy_J_per_m2": 0.02, "interface_energy_with_no_reservoir_J_per_m2": 0.51, "values_are": "means over the cells", "cells_without_a_result": 0, "barrier_standard_error_eV": 0.08, "barrier_standard_error_is": "from the 0.14 eV by which such a contact's cells usually scatter", "chemical_potentials_against_the_elements_eV": {"Si": 0.0, "Pd": -0.36, "Sn": -1.08}, "cells": [{"contact_face": "(110)", "contact_strains_percent": [-3.9, -3.9], "area_angstrom2": 62.8, "formula": "Pd49Si84Sn12", "electron_barrier_eV": 0.68, "hole_barrier_eV": 0.44, "interface_energy_J_per_m2": -0.16, "rough_electron_barriers_at_the_semiconductors_upper_and_lower_faces_from_the_field_in_its_middle_eV": [0.62, 0.74], "k_mesh": [4, 4, 1], "largest_force_eV_per_angstrom": 0.062, "relaxation_settled": true, "thickest_mixed_layer_angstrom": 4.5, "contact_atoms": 61, "contact_atoms_over_3.6_angstrom_from_the_semiconductors": 27, "structure_from_the_learned_potential": {"lattice_angstrom": [[3.846, 5.44, 0.0], [-7.693, 5.44, 0.0], [2.46, 0.131, 41.222]], "species": ["Sn", "Sn", "Sn", "Pd", "Pd", "Pd", "Pd", "Pd", "Pd", "Pd", "Si", "Si", "Pd", "Si", "Si", "Pd", "Pd", "Si", "Pd", "Si", "Pd", "Pd", "Pd", "Si", "Si", "Si", "Si", "Si", "Si", "Si", "Si", "Si", "Si", "Si", "Si", "Si", "Si", "Si", "Si", "Si", "Si", "Si", "Si", "Si", "Si", "Si", "Si", "Si", "Si", "Si", "Si", "Si", "Si", "Si", "Si", "Si", "Si", "Si", "Si", "Si", "Si", "Si", "Si", "Si", "Si", "Si", "Si", "Si", "Si", "Si", "Si", "Si", "Si", "Si", "Si", "Si", "Si", "Si", "Si", "Si", "Si", "Si", "Si", "Si", "Si", "Si", "Si", "Si", "Si", "Si", "Si", "Si", "Si", "Si", "Pd", "Si", "Pd", "Si", "Si", "Si", "Pd", "Pd", "Pd", "Pd", "Pd", "Pd", "Si", "Pd", "Si", "Si", "Pd", "Pd", "Sn", "Sn", "Sn", "Pd", "Pd", "Pd", "Pd", "Pd", "Pd", "Pd", "Sn", "Pd", "Sn", "Pd", "Sn", "Pd", "Pd", "Pd", "Pd", "Pd", "Pd", "Pd", "Sn", "Pd", "Sn", "Pd", "Sn", "Pd", "Pd", "Pd", "Pd", "Pd", "Pd"], "cartesian_positions_angstrom": [[-4.771, 6.389, -17.545], [1.601, 4.28, -17.543], [-3.452, 2.55, -17.506], [-2.236, 7.302, -17.364], [-0.904, 3.383, -17.337], [-3.47, 10.493, -17.262], [-4.747, 4.359, -15.869], [2.058, 6.372, -15.837], [0.949, 1.769, -15.674], [-2.039, 5.174, -15.466], [-1.604, 7.662, -15.162], [-4.095, 9.945, -15.104], [-4.022, 7.513, -15.004], [-0.827, 3.166, -14.958], [0.116, 5.796, -14.551], [-3.092, 2.807, -14.104], [1.388, 3.854, -13.956], [-3.826, 5.273, -13.678], [-2.3, 9.509, -13.516], [-5.836, 6.678, -13.464], [-0.481, 0.533, -13.258], [-1.859, 6.614, -13.094], [0.755, 6.093, -12.288], [-1.908, 2.717, -11.728], [0.071, 3.936, -11.612], [-3.901, 9.614, -11.586], [-3.777, 4.149, -11.542], [-5.693, 8.053, -11.517], [-1.896, 8.252, -11.374], [-1.922, 1.389, -9.71], [0.014, 5.425, -9.698], [-0.01, 0.018, -9.616], [-3.818, 5.467, -9.588], [-5.754, 6.767, -9.568], [-1.901, 6.8, -9.55], [-1.925, 2.723, -7.735], [0.008, 4.08, -7.73], [-3.844, 9.527, -7.694], [-3.833, 4.085, -7.687], [1.93, 2.725, -7.683], [-1.913, 8.177, -7.652], [-1.914, 6.796, -5.754], [-5.769, 6.8, -5.765], [-1.921, 1.368, -5.791], [-3.841, 5.446, -5.763], [-0.002, 0.004, -5.768], [0.006, 5.435, -5.785], [-3.846, 4.08, -3.846], [-3.846, 9.519, -3.846], [0.0, 4.08, -3.846], [-1.923, 8.159, -3.846], [1.923, 2.72, -3.846], [-1.923, 2.72, -3.846], [-1.923, 6.8, -1.923], [-5.77, 6.8, -1.923], [-1.923, 1.36, -1.923], [-3.846, 5.44, -1.923], [0.0, 0.0, -1.923], [0.0, 5.44, -1.923], [-3.846, 4.08, 0.0], [-3.846, 9.519, 0.0], [0.0, 4.08, 0.0], [-1.923, 8.159, 0.0], [1.923, 2.72, 0.0], [-1.923, 2.72, 0.0], [-1.923, 6.8, 1.923], [-5.77, 6.8, 1.923], [-1.923, 1.36, 1.923], [-3.846, 5.44, 1.923], [0.0, 0.0, 1.923], [0.0, 5.44, 1.923], [-3.846, 4.08, 3.846], [-3.846, 9.519, 3.846], [0.0, 4.08, 3.846], [-1.923, 8.159, 3.846], [1.923, 2.72, 3.846], [-1.923, 2.72, 3.846], [-1.942, 6.814, 5.803], [-5.776, 6.786, 5.82], [-1.902, 1.336, 5.714], [-3.858, 5.448, 5.758], [0.0, -0.034, 5.816], [0.006, 5.476, 5.716], [-1.904, 2.801, 7.52], [0.072, 4.033, 7.547], [-3.869, 4.053, 7.64], [-1.962, 8.16, 7.785], [-3.906, 9.52, 7.82], [-5.781, 8.048, 7.842], [0.183, 5.475, 9.327], [-1.894, 1.529, 9.428], [-3.669, 5.262, 9.632], [-1.754, 6.648, 9.689], [3.584, 5.262, 9.919], [0.54, 2.08, 10.062], [-4.879, 7.224, 10.096], [-2.735, 8.69, 10.444], [-2.432, 2.516, 11.47], [0.315, 4.898, 11.534], [-4.611, 4.255, 11.588], [2.431, 3.676, 11.634], [-2.2, 4.872, 11.916], [-0.836, 7.306, 12.126], [-6.967, 5.424, 12.173], [-4.48, 6.513, 12.482], [-0.337, 2.911, 12.694], [-2.994, 8.385, 12.844], [1.753, 6.153, 12.99], [-1.581, 4.357, 14.194], [-0.088, 1.116, 14.232], [-2.449, 6.613, 14.422], [-3.536, 9.705, 14.673], [1.486, 3.562, 14.734], [0.145, 7.317, 14.762], [-4.92, 5.412, 14.902], [2.162, 5.916, 16.005], [-2.94, 4.039, 16.107], [-0.416, 5.023, 16.158], [-4.267, 7.67, 16.344], [0.88, 1.341, 16.368], [-1.671, 8.567, 16.373], [-4.848, 5.396, 17.824], [-3.628, 9.968, 17.803], [1.506, 3.683, 17.751], [-1.044, 2.717, 17.75], [0.293, 7.215, 17.752], [-2.315, 6.303, 17.789], [-4.256, 7.701, 19.288], [-1.671, 8.573, 19.263], [2.164, 5.917, 19.289], [0.874, 1.374, 19.294], [-2.926, 4.019, 19.285], [-0.389, 4.967, 19.286], [-3.646, 9.957, 20.747], [1.506, 3.628, 20.781], [-1.009, 2.714, 20.846], [0.265, 7.233, 20.79], [-2.294, 6.319, 20.75], [-4.879, 5.421, 20.714], [0.924, 1.253, 22.316], [-4.262, 7.626, 22.268], [-0.386, 5.011, 22.434], [2.146, 5.87, 22.343], [-1.685, 8.633, 22.158], [-2.956, 4.132, 22.268]]}, "structure_relaxed_in_r2scan": {"lattice_angstrom": [[3.846, 5.44, 0.0], [-7.693, 5.44, 0.0], [2.518, 0.157, 41.268]], "species": ["Sn", "Sn", "Sn", "Pd", "Pd", "Pd", "Pd", "Pd", "Pd", "Pd", "Si", "Si", "Pd", "Si", "Si", "Pd", "Pd", "Si", "Pd", "Si", "Pd", "Pd", "Pd", "Si", "Si", "Si", "Si", "Si", "Si", "Si", "Si", "Si", "Si", "Si", "Si", "Si", "Si", "Si", "Si", "Si", "Si", "Si", "Si", "Si", "Si", "Si", "Si", "Si", "Si", "Si", "Si", "Si", "Si", "Si", "Si", "Si", "Si", "Si", "Si", "Si", "Si", "Si", "Si", "Si", "Si", "Si", "Si", "Si", "Si", "Si", "Si", "Si", "Si", "Si", "Si", "Si", "Si", "Si", "Si", "Si", "Si", "Si", "Si", "Si", "Si", "Si", "Si", "Si", "Si", "Si", "Si", "Si", "Si", "Si", "Pd", "Si", "Pd", "Si", "Si", "Si", "Pd", "Pd", "Pd", "Pd", "Pd", "Pd", "Si", "Pd", "Si", "Si", "Pd", "Pd", "Sn", "Sn", "Sn", "Pd", "Pd", "Pd", "Pd", "Pd", "Pd", "Pd", "Sn", "Pd", "Sn", "Pd", "Sn", "Pd", "Pd", "Pd", "Pd", "Pd", "Pd", "Pd", "Sn", "Pd", "Sn", "Pd", "Sn", "Pd", "Pd", "Pd", "Pd", "Pd", "Pd"], "cartesian_positions_angstrom": [[-4.788, 6.364, -17.516], [1.574, 4.226, -17.544], [-3.464, 2.477, -17.536], [-2.237, 7.264, -17.347], [-0.926, 3.342, -17.34], [-3.473, 10.405, -17.241], [-4.741, 4.264, -15.911], [2.07, 6.328, -15.865], [0.916, 1.722, -15.672], [-2.072, 5.142, -15.451], [-1.618, 7.622, -15.113], [-4.125, 9.924, -15.076], [-4.053, 7.508, -15.018], [-0.844, 3.128, -14.956], [0.087, 5.825, -14.589], [-3.07, 2.811, -14.096], [1.352, 3.859, -13.995], [-3.873, 5.241, -13.692], [-2.296, 9.517, -13.547], [-5.862, 6.696, -13.468], [-0.5, 0.501, -13.235], [-1.96, 6.592, -13.061], [0.719, 6.088, -12.348], [-1.933, 2.706, -11.71], [0.054, 3.949, -11.595], [-3.898, 9.603, -11.561], [-3.767, 4.16, -11.506], [-5.708, 8.066, -11.52], [-1.899, 8.284, -11.377], [-1.915, 1.394, -9.68], [0.028, 5.422, -9.674], [-0.01, 0.021, -9.606], [-3.812, 5.486, -9.568], [-5.757, 6.771, -9.569], [-1.881, 6.799, -9.56], [-1.915, 2.727, -7.722], [0.015, 4.087, -7.714], [-3.841, 9.521, -7.696], [-3.824, 4.089, -7.681], [1.929, 2.723, -7.683], [-1.906, 8.179, -7.663], [-1.913, 6.802, -5.759], [-5.767, 6.8, -5.766], [-1.916, 1.368, -5.786], [-3.838, 5.447, -5.762], [0.001, -0.0, -5.771], [0.008, 5.439, -5.778], [-3.846, 4.08, -3.846], [-3.846, 9.519, -3.846], [0.0, 4.08, -3.846], [-1.923, 8.159, -3.846], [1.923, 2.72, -3.846], [-1.923, 2.72, -3.846], [-1.923, 6.8, -1.923], [-5.77, 6.8, -1.923], [-1.923, 1.36, -1.923], [-3.846, 5.44, -1.923], [0.0, 0.0, -1.923], [0.0, 5.44, -1.923], [-3.846, 4.08, 0.0], [-3.846, 9.519, 0.0], [0.0, 4.08, 0.0], [-1.923, 8.159, 0.0], [1.923, 2.72, 0.0], [-1.923, 2.72, 0.0], [-1.923, 6.8, 1.923], [-5.77, 6.8, 1.923], [-1.923, 1.36, 1.923], [-3.846, 5.44, 1.923], [0.0, 0.0, 1.923], [0.0, 5.44, 1.923], [-3.846, 4.08, 3.846], [-3.846, 9.519, 3.846], [0.0, 4.08, 3.846], [-1.923, 8.159, 3.846], [1.923, 2.72, 3.846], [-1.923, 2.72, 3.846], [-1.967, 6.836, 5.792], [-5.82, 6.784, 5.804], [-1.918, 1.355, 5.72], [-3.883, 5.465, 5.755], [-0.033, -0.045, 5.813], [-0.024, 5.513, 5.69], [-1.939, 2.833, 7.519], [0.034, 4.084, 7.513], [-3.898, 4.105, 7.661], [-1.986, 8.193, 7.755], [-3.961, 9.498, 7.802], [-5.858, 8.067, 7.784], [0.093, 5.533, 9.315], [-1.927, 1.515, 9.406], [-3.686, 5.349, 9.66], [-1.812, 6.752, 9.665], [3.503, 5.213, 9.893], [0.477, 2.208, 9.774], [-5.306, 6.778, 10.581], [-2.522, 8.859, 10.469], [-2.338, 2.53, 11.489], [0.407, 4.842, 11.487], [-4.519, 4.302, 11.696], [2.513, 3.559, 11.596], [-2.166, 4.878, 11.969], [-0.753, 7.34, 12.183], [-6.952, 5.563, 12.067], [-4.482, 6.486, 12.799], [-0.248, 2.904, 12.716], [-2.946, 8.323, 12.776], [1.811, 6.118, 12.947], [-1.505, 4.324, 14.213], [-0.048, 1.093, 14.254], [-2.346, 6.554, 14.464], [-3.458, 9.674, 14.594], [1.558, 3.489, 14.781], [0.24, 7.29, 14.784], [-4.864, 5.328, 15.101], [2.233, 5.842, 16.002], [-2.841, 3.973, 16.167], [-0.358, 5.026, 16.16], [-4.198, 7.662, 16.37], [0.924, 1.307, 16.416], [-1.606, 8.504, 16.422], [-4.786, 5.362, 17.88], [-3.589, 9.942, 17.845], [1.533, 3.671, 17.772], [-0.981, 2.664, 17.813], [0.371, 7.155, 17.803], [-2.249, 6.264, 17.867], [-4.213, 7.688, 19.309], [-1.612, 8.543, 19.295], [2.224, 5.881, 19.358], [0.936, 1.341, 19.35], [-2.867, 3.976, 19.332], [-0.334, 4.925, 19.34], [-3.588, 9.918, 20.782], [1.55, 3.607, 20.839], [-0.943, 2.682, 20.919], [0.317, 7.193, 20.834], [-2.237, 6.299, 20.779], [-4.823, 5.395, 20.76], [0.978, 1.188, 22.382], [-4.214, 7.595, 22.316], [-0.37, 5.0, 22.549], [2.18, 5.826, 22.38], [-1.637, 8.594, 22.191], [-2.921, 4.122, 22.287]]}}, {"contact_face": "(110)", "contact_strains_percent": [-3.9, -3.9], "area_angstrom2": 41.8, "formula": "Pd30Si49Sn8", "electron_barrier_eV": 0.55, "hole_barrier_eV": 0.57, "interface_energy_J_per_m2": -0.09, "rough_electron_barriers_at_the_semiconductors_upper_and_lower_faces_from_the_field_in_its_middle_eV": [0.43, 0.66], "depth_of_the_deepest_atom_whose_bonding_differs_from_the_bulks_angstrom": 3.9, "k_mesh": [4, 4, 1], "largest_force_eV_per_angstrom": 0.115, "relaxation_settled": true, "thickest_mixed_layer_angstrom": 3.4, "contact_atoms": 38, "contact_atoms_over_3.6_angstrom_from_the_semiconductors": 16, "structure_from_the_learned_potential": {"lattice_angstrom": [[3.846, 5.44, 0.0], [-3.846, 5.44, 0.0], [3.252, 0.352, 37.028]], "species": ["Pd", "Pd", "Pd", "Pd", "Sn", "Sn", "Pd", "Pd", "Si", "Si", "Pd", "Si", "Pd", "Pd", "Si", "Pd", "Si", "Si", "Si", "Si", "Pd", "Si", "Si", "Si", "Si", "Si", "Si", "Si", "Si", "Si", "Si", "Si", "Si", "Si", "Si", "Si", "Si", "Si", "Si", "Si", "Si", "Si", "Si", "Si", "Si", "Si", "Si", "Si", "Si", "Si", "Si", "Si", "Si", "Si", "Si", "Si", "Si", "Si", "Pd", "Si", "Si", "Pd", "Pd", "Pd", "Si", "Pd", "Si", "Pd", "Pd", "Sn", "Sn", "Pd", "Pd", "Pd", "Pd", "Pd", "Pd", "Sn", "Sn", "Pd", "Pd", "Pd", "Pd", "Pd", "Pd", "Sn", "Sn"], "cartesian_positions_angstrom": [[-0.099, 7.967, -15.768], [-0.244, 5.2, -15.772], [-0.003, 10.692, -15.508], [-0.165, 2.458, -15.504], [1.802, 3.888, -14.414], [-2.011, 3.89, -14.138], [1.476, 6.48, -14.078], [-1.66, 6.714, -13.813], [-0.11, 0.898, -13.242], [0.108, 6.435, -12.14], [-1.548, 2.429, -11.92], [1.887, 2.608, -11.832], [2.271, 5.026, -11.682], [-2.39, 5.227, -11.604], [0.074, 3.29, -10.517], [-0.036, 8.268, -10.426], [2.085, 6.907, -9.659], [-2.109, 6.931, -9.616], [-0.031, 10.713, -9.664], [0.011, 4.22, -7.816], [0.006, 5.527, -9.904], [0.011, 9.446, -7.688], [1.863, 2.755, -7.617], [-1.844, 2.748, -7.663], [-1.928, 6.787, -5.751], [1.937, 6.797, -5.769], [-3.844, 5.426, -5.774], [0.005, 5.453, -5.787], [0.0, 9.519, -3.846], [0.0, 4.08, -3.846], [1.923, 2.72, -3.846], [-1.923, 2.72, -3.846], [-1.923, 6.8, -1.923], [1.923, 6.8, -1.923], [-3.846, 5.44, -1.923], [0.0, 5.44, -1.923], [0.0, 9.519, 0.0], [0.0, 4.08, 0.0], [-1.923, 8.159, 0.0], [-1.923, 2.72, 0.0], [-1.923, 6.8, 1.923], [1.923, 6.8, 1.923], [-3.846, 5.44, 1.923], [0.0, 5.44, 1.923], [0.0, 9.519, 3.846], [0.0, 4.08, 3.846], [-1.923, 8.159, 3.846], [-1.923, 2.72, 3.846], [-1.939, 6.78, 5.768], [1.934, 6.814, 5.799], [-3.862, 5.43, 5.762], [0.008, 5.473, 5.735], [0.0, 4.153, 7.65], [-0.088, 9.473, 7.672], [1.953, 8.188, 7.737], [-1.998, 8.092, 7.72], [3.691, 5.298, 9.641], [-0.056, 5.327, 9.701], [0.33, 7.825, 9.717], [-2.198, 6.911, 9.808], [-1.133, 2.197, 9.987], [-1.974, 4.563, 10.993], [0.567, 3.314, 11.087], [1.796, 5.822, 11.167], [-0.522, 9.438, 11.74], [-1.056, 7.111, 11.994], [-0.657, 4.256, 13.04], [1.665, 4.176, 13.507], [-2.947, 4.237, 13.618], [1.273, 6.926, 13.672], [-2.733, 6.929, 14.006], [-0.6, 5.589, 15.091], [-0.806, 2.912, 15.161], [3.056, 5.615, 15.401], [-0.676, 8.286, 15.394], [1.174, 6.932, 16.867], [-2.628, 6.942, 16.785], [1.187, 4.215, 16.825], [-2.641, 4.233, 16.803], [-0.736, 8.298, 18.366], [-0.726, 2.87, 18.26], [3.154, 5.586, 18.324], [-0.764, 5.583, 18.327], [1.178, 4.213, 19.78], [-2.645, 4.226, 19.838], [-2.631, 6.935, 19.85], [1.187, 6.956, 19.789]]}, "structure_relaxed_in_r2scan": {"lattice_angstrom": [[3.846, 5.44, 0.0], [-3.846, 5.44, 0.0], [3.238, 0.385, 37.065]], "species": ["Pd", "Pd", "Pd", "Pd", "Sn", "Sn", "Pd", "Pd", "Si", "Si", "Pd", "Si", "Pd", "Pd", "Si", "Pd", "Si", "Si", "Si", "Si", "Pd", "Si", "Si", "Si", "Si", "Si", "Si", "Si", "Si", "Si", "Si", "Si", "Si", "Si", "Si", "Si", "Si", "Si", "Si", "Si", "Si", "Si", "Si", "Si", "Si", "Si", "Si", "Si", "Si", "Si", "Si", "Si", "Si", "Si", "Si", "Si", "Si", "Si", "Pd", "Si", "Si", "Pd", "Pd", "Pd", "Si", "Pd", "Si", "Pd", "Pd", "Sn", "Sn", "Pd", "Pd", "Pd", "Pd", "Pd", "Pd", "Sn", "Sn", "Pd", "Pd", "Pd", "Pd", "Pd", "Pd", "Sn", "Sn"], "cartesian_positions_angstrom": [[-0.084, 7.96, -15.807], [-0.213, 5.21, -15.81], [0.028, 10.707, -15.534], [-0.149, 2.473, -15.555], [1.831, 3.883, -14.478], [-1.998, 3.882, -14.195], [1.532, 6.493, -14.094], [-1.604, 6.661, -13.794], [-0.07, 0.9, -13.262], [0.162, 6.439, -12.169], [-1.506, 2.445, -11.933], [1.731, 2.625, -11.926], [2.284, 5.04, -11.673], [-2.42, 5.215, -11.567], [0.043, 3.27, -10.434], [-0.095, 8.256, -10.511], [2.06, 6.929, -9.651], [-2.122, 6.941, -9.625], [-0.057, 10.716, -9.673], [0.004, 4.215, -7.784], [-0.008, 5.544, -9.882], [0.002, 9.453, -7.682], [1.857, 2.742, -7.609], [-1.861, 2.744, -7.643], [-1.93, 6.784, -5.74], [1.933, 6.795, -5.756], [-3.849, 5.427, -5.774], [0.002, 5.456, -5.769], [0.0, 9.519, -3.846], [0.0, 4.08, -3.846], [1.923, 2.72, -3.846], [-1.923, 2.72, -3.846], [-1.923, 6.8, -1.923], [1.923, 6.8, -1.923], [-3.846, 5.44, -1.923], [0.0, 5.44, -1.923], [0.0, 9.519, 0.0], [0.0, 4.08, 0.0], [-1.923, 8.159, 0.0], [-1.923, 2.72, 0.0], [-1.923, 6.8, 1.923], [1.923, 6.8, 1.923], [-3.846, 5.44, 1.923], [0.0, 5.44, 1.923], [0.0, 9.519, 3.846], [0.0, 4.08, 3.846], [-1.923, 8.159, 3.846], [-1.923, 2.72, 3.846], [-1.924, 6.763, 5.755], [1.955, 6.814, 5.793], [-3.85, 5.412, 5.764], [0.035, 5.472, 5.728], [0.034, 4.138, 7.624], [-0.069, 9.46, 7.678], [1.993, 8.179, 7.73], [-1.978, 8.055, 7.702], [3.657, 5.248, 9.674], [-0.031, 5.243, 9.705], [0.253, 7.749, 9.626], [-2.284, 6.936, 9.827], [-1.147, 2.176, 9.987], [-1.997, 4.553, 10.901], [0.561, 3.28, 11.172], [1.76, 5.817, 11.166], [-0.619, 9.388, 11.768], [-1.032, 7.03, 11.962], [-0.703, 4.345, 13.027], [1.597, 4.255, 13.556], [-2.982, 4.32, 13.576], [1.265, 6.993, 13.676], [-2.736, 7.006, 13.999], [-0.61, 5.632, 15.109], [-0.838, 2.957, 15.152], [3.061, 5.659, 15.412], [-0.656, 8.33, 15.39], [1.178, 6.966, 16.905], [-2.62, 6.982, 16.778], [1.19, 4.255, 16.8], [-2.647, 4.268, 16.803], [-0.753, 8.327, 18.374], [-0.699, 2.907, 18.27], [3.169, 5.618, 18.333], [-0.771, 5.615, 18.325], [1.177, 4.257, 19.768], [-2.646, 4.246, 19.816], [-2.621, 6.962, 19.878], [1.192, 6.987, 19.791]]}}, {"contact_face": "(100)", "contact_strains_percent": [1.9, -3.9], "area_angstrom2": 62.8, "formula": "Pd46Si78Sn12", "electron_barrier_eV": 0.51, "hole_barrier_eV": 0.61, "interface_energy_J_per_m2": 0.3, "depth_of_the_deepest_atom_whose_bonding_differs_from_the_bulks_angstrom": 5.9, "k_mesh": [6, 2, 1], "largest_force_eV_per_angstrom": 0.049, "relaxation_settled": true, "thickest_mixed_layer_angstrom": 4.2, "contact_atoms": 58, "contact_atoms_over_3.6_angstrom_from_the_semiconductors": 24, "structure_from_the_learned_potential": {"lattice_angstrom": [[0.0, 5.44, 0.0], [-11.539, 0.0, 0.0], [-0.982, 2.352, 38.639]], "species": ["Sn", "Sn", "Sn", "Sn", "Pd", "Pd", "Pd", "Pd", "Pd", "Si", "Si", "Pd", "Pd", "Si", "Pd", "Pd", "Si", "Pd", "Pd", "Pd", "Pd", "Si", "Si", "Si", "Si", "Si", "Si", "Si", "Si", "Si", "Si", "Si", "Si", "Si", "Si", "Si", "Si", "Si", "Si", "Si", "Si", "Si", "Si", "Si", "Si", "Si", "Si", "Si", "Si", "Si", "Si", "Si", "Si", "Si", "Si", "Si", "Si", "Si", "Si", "Si", "Si", "Si", "Si", "Si", "Si", "Si", "Si", "Si", "Si", "Si", "Si", "Si", "Si", "Si", "Si", "Si", "Si", "Si", "Si", "Si", "Si", "Si", "Si", "Si", "Si", "Si", "Pd", "Pd", "Si", "Pd", "Si", "Si", "Pd", "Si", "Pd", "Si", "Pd", "Pd", "Si", "Si", "Pd", "Pd", "Si", "Si", "Pd", "Pd", "Pd", "Pd", "Sn", "Sn", "Sn", "Sn", "Pd", "Pd", "Pd", "Pd", "Pd", "Pd", "Pd", "Pd", "Pd", "Pd", "Pd", "Pd", "Sn", "Sn", "Sn", "Sn", "Pd", "Pd", "Pd", "Pd", "Pd", "Pd", "Pd", "Pd"], "cartesian_positions_angstrom": [[-3.778, 4.267, -16.483], [-6.834, 1.617, -16.48], [-1.136, 1.608, -16.42], [-9.639, 4.825, -16.362], [-0.904, 4.343, -16.121], [-6.565, 4.318, -16.004], [-4.066, 1.535, -15.916], [-9.832, 2.211, -15.657], [-8.05, 0.466, -14.275], [-8.192, 3.356, -14.239], [-5.291, 0.057, -14.241], [-0.853, 2.505, -13.955], [-3.465, 3.646, -13.905], [-1.369, 4.973, -13.907], [-6.006, 2.5, -13.875], [-10.368, 4.438, -13.528], [-10.139, 1.403, -13.386], [-3.225, 0.852, -13.138], [-5.86, 0.486, -11.982], [-7.825, 4.085, -11.938], [-0.556, 0.693, -11.992], [-2.164, 2.649, -11.661], [-3.918, 4.313, -11.56], [-9.635, 2.654, -11.478], [-5.843, 2.916, -11.469], [-0.124, 3.833, -11.424], [-7.653, 5.327, -9.829], [-1.948, 1.39, -9.624], [-9.549, 1.271, -9.588], [-0.005, 0.008, -9.594], [-3.854, 0.063, -9.54], [-5.806, 1.403, -9.56], [-7.685, 4.111, -7.769], [-9.58, 2.706, -7.714], [-1.921, 2.74, -7.69], [-3.851, 4.08, -7.672], [-11.524, 4.057, -7.688], [-5.788, 2.748, -7.649], [-1.916, 1.359, -5.776], [-9.603, 1.369, -5.773], [-5.778, 1.352, -5.759], [0.013, 0.002, -5.774], [-7.696, -0.009, -5.797], [-3.846, 0.007, -5.758], [0.0, 4.08, -3.846], [-7.693, 4.08, -3.846], [-3.846, 4.08, -3.846], [-9.616, 2.72, -3.846], [-5.77, 2.72, -3.846], [-1.923, 2.72, -3.846], [-9.616, 1.36, -1.923], [-5.77, 1.36, -1.923], [-1.923, 1.36, -1.923], [-7.693, 0.0, -1.923], [-3.846, 0.0, -1.923], [0.0, 0.0, -1.923], [-7.693, 4.08, 0.0], [-3.846, 4.08, 0.0], [0.0, 4.08, 0.0], [-5.77, 2.72, 0.0], [-1.923, 2.72, 0.0], [-9.616, 2.72, 0.0], [-5.77, 1.36, 1.923], [-1.923, 1.36, 1.923], [-9.616, 1.36, 1.923], [-3.846, 0.0, 1.923], [0.0, 0.0, 1.923], [-7.693, 0.0, 1.923], [-3.846, 4.08, 3.846], [0.0, 4.08, 3.846], [-7.693, 4.08, 3.846], [-1.923, 2.72, 3.846], [-9.616, 2.72, 3.846], [-5.77, 2.72, 3.846], [-1.958, 1.34, 5.738], [-9.563, 1.348, 5.768], [-5.793, 1.393, 5.837], [-0.005, 0.059, 5.69], [-7.652, -0.041, 5.827], [-3.892, 0.017, 5.766], [-9.52, 2.839, 7.621], [0.002, 4.043, 7.563], [-1.952, 2.747, 7.63], [-3.904, 4.05, 7.64], [-7.634, 4.216, 7.918], [-5.777, 2.656, 7.885], [-11.126, 0.962, 8.066], [-8.415, 1.062, 9.035], [-1.221, 1.92, 9.692], [-1.076, 4.746, 9.768], [-10.274, 5.259, 9.982], [-3.63, 4.909, 9.769], [-10.473, 2.759, 10.079], [-5.105, 1.704, 10.085], [-8.063, 4.176, 10.425], [-7.314, 0.915, 11.143], [-2.721, 1.043, 11.281], [-5.278, -0.23, 11.58], [-3.721, 3.225, 11.513], [-6.403, 3.062, 11.806], [-1.098, 3.112, 11.982], [-9.619, 0.718, 12.098], [-9.374, 3.152, 12.201], [-0.538, 0.038, 12.17], [-7.22, 1.429, 13.511], [-4.967, 3.512, 13.714], [-10.718, 4.151, 13.925], [-1.786, 1.091, 13.975], [-4.592, 0.875, 14.101], [-2.066, 3.856, 14.355], [-7.829, 4.144, 14.364], [-10.582, 1.454, 14.474], [-3.525, 2.503, 16.111], [-0.528, 5.389, 16.251], [-9.193, 2.754, 16.32], [-6.239, 5.406, 16.11], [-6.354, 2.659, 16.129], [-3.384, 5.239, 16.241], [-0.576, 2.682, 16.29], [-9.175, 5.467, 16.27], [-4.881, 3.943, 18.224], [-2.027, 1.317, 18.269], [-10.654, 4.094, 18.317], [-7.717, 1.272, 18.281], [-4.901, 1.243, 18.225], [-1.96, 4.024, 18.286], [-10.669, 1.326, 18.322], [-7.681, 4.026, 18.249], [-3.451, 2.614, 20.319], [-0.545, 5.435, 20.381], [-9.177, 2.722, 20.218], [-6.305, 5.327, 20.308], [-6.294, 2.612, 20.342], [-3.428, 5.316, 20.255], [-0.572, 2.726, 20.333], [-9.254, 5.463, 20.479]]}, "structure_relaxed_in_r2scan": {"lattice_angstrom": [[0.0, 5.44, 0.0], [-11.539, 0.0, 0.0], [-0.988, 2.357, 38.602]], "species": ["Sn", "Sn", "Sn", "Sn", "Pd", "Pd", "Pd", "Pd", "Pd", "Si", "Si", "Pd", "Pd", "Si", "Pd", "Pd", "Si", "Pd", "Pd", "Pd", "Pd", "Si", "Si", "Si", "Si", "Si", "Si", "Si", "Si", "Si", "Si", "Si", "Si", "Si", "Si", "Si", "Si", "Si", "Si", "Si", "Si", "Si", "Si", "Si", "Si", "Si", "Si", "Si", "Si", "Si", "Si", "Si", "Si", "Si", "Si", "Si", "Si", "Si", "Si", "Si", "Si", "Si", "Si", "Si", "Si", "Si", "Si", "Si", "Si", "Si", "Si", "Si", "Si", "Si", "Si", "Si", "Si", "Si", "Si", "Si", "Si", "Si", "Si", "Si", "Si", "Si", "Pd", "Pd", "Si", "Pd", "Si", "Si", "Pd", "Si", "Pd", "Si", "Pd", "Pd", "Si", "Si", "Pd", "Pd", "Si", "Si", "Pd", "Pd", "Pd", "Pd", "Sn", "Sn", "Sn", "Sn", "Pd", "Pd", "Pd", "Pd", "Pd", "Pd", "Pd", "Pd", "Pd", "Pd", "Pd", "Pd", "Sn", "Sn", "Sn", "Sn", "Pd", "Pd", "Pd", "Pd", "Pd", "Pd", "Pd", "Pd"], "cartesian_positions_angstrom": [[-3.774, 4.321, -16.481], [-6.795, 1.622, -16.473], [-1.106, 1.611, -16.418], [-9.632, 4.826, -16.353], [-0.928, 4.365, -16.179], [-6.536, 4.328, -16.018], [-4.019, 1.618, -15.981], [-9.89, 2.23, -15.657], [-8.064, 0.461, -14.29], [-8.186, 3.372, -14.261], [-5.256, 0.122, -14.284], [-0.868, 2.558, -13.956], [-3.476, 3.688, -13.886], [-1.371, 4.968, -13.951], [-6.022, 2.498, -13.884], [-10.332, 4.407, -13.505], [-10.144, 1.382, -13.411], [-3.197, 0.91, -13.192], [-5.831, 0.476, -12.02], [-7.793, 4.043, -11.918], [-0.548, 0.675, -12.058], [-2.14, 2.637, -11.666], [-3.909, 4.298, -11.547], [-9.649, 2.634, -11.488], [-5.799, 2.884, -11.463], [-0.116, 3.849, -11.393], [-7.671, 5.29, -9.818], [-1.943, 1.404, -9.613], [-9.547, 1.263, -9.589], [-0.015, 0.006, -9.587], [-3.839, 0.059, -9.535], [-5.813, 1.359, -9.58], [-7.7, 4.1, -7.758], [-9.596, 2.697, -7.71], [-1.926, 2.741, -7.68], [-3.866, 4.067, -7.674], [-11.533, 4.063, -7.676], [-5.806, 2.728, -7.669], [-1.922, 1.353, -5.773], [-9.609, 1.366, -5.768], [-5.785, 1.352, -5.763], [0.011, 0.002, -5.768], [-7.702, -0.012, -5.795], [-3.855, 0.003, -5.764], [0.0, 4.08, -3.846], [-7.693, 4.08, -3.846], [-3.846, 4.08, -3.846], [-9.616, 2.72, -3.846], [-5.77, 2.72, -3.846], [-1.923, 2.72, -3.846], [-9.616, 1.36, -1.923], [-5.77, 1.36, -1.923], [-1.923, 1.36, -1.923], [-7.693, 0.0, -1.923], [-3.846, 0.0, -1.923], [0.0, 0.0, -1.923], [-7.693, 4.08, 0.0], [-3.846, 4.08, 0.0], [0.0, 4.08, 0.0], [-5.77, 2.72, 0.0], [-1.923, 2.72, 0.0], [-9.616, 2.72, 0.0], [-5.77, 1.36, 1.923], [-1.923, 1.36, 1.923], [-9.616, 1.36, 1.923], [-3.846, 0.0, 1.923], [0.0, 0.0, 1.923], [-7.693, 0.0, 1.923], [-3.846, 4.08, 3.846], [0.0, 4.08, 3.846], [-7.693, 4.08, 3.846], [-1.923, 2.72, 3.846], [-9.616, 2.72, 3.846], [-5.77, 2.72, 3.846], [-1.968, 1.345, 5.741], [-9.563, 1.34, 5.738], [-5.789, 1.398, 5.839], [-0.015, 0.06, 5.682], [-7.648, -0.043, 5.838], [-3.89, 0.004, 5.778], [-9.552, 2.825, 7.573], [-0.041, 4.037, 7.548], [-1.962, 2.736, 7.645], [-3.896, 4.074, 7.7], [-7.679, 4.197, 7.937], [-5.79, 2.684, 7.878], [-11.123, 0.898, 8.081], [-8.4, 1.008, 8.959], [-1.208, 1.89, 9.718], [-1.07, 4.799, 9.901], [-10.243, 5.281, 10.02], [-3.645, 5.0, 9.834], [-10.472, 2.777, 9.93], [-5.104, 1.65, 10.021], [-8.103, 4.176, 10.513], [-7.448, 0.998, 11.15], [-2.709, 1.151, 11.367], [-5.407, -0.2, 11.58], [-3.897, 3.232, 11.447], [-6.396, 3.02, 11.795], [-0.763, 2.972, 12.056], [-9.6, 0.651, 12.206], [-9.7, 3.113, 12.15], [-0.539, -0.014, 12.251], [-7.131, 1.391, 13.571], [-4.997, 3.556, 13.752], [-10.642, 4.118, 14.095], [-1.761, 1.056, 14.078], [-4.52, 0.882, 14.049], [-2.063, 3.801, 14.26], [-7.825, 4.043, 14.364], [-10.578, 1.42, 14.536], [-3.52, 2.477, 16.066], [-0.481, 5.408, 16.338], [-9.183, 2.703, 16.366], [-6.182, 5.381, 16.028], [-6.33, 2.637, 16.158], [-3.317, 5.201, 16.198], [-0.594, 2.72, 16.278], [-9.134, 5.411, 16.273], [-4.856, 3.973, 18.187], [-2.036, 1.335, 18.241], [-10.616, 4.073, 18.329], [-7.683, 1.237, 18.247], [-4.874, 1.243, 18.179], [-1.959, 4.033, 18.292], [-10.654, 1.322, 18.331], [-7.663, 4.011, 18.248], [-3.454, 2.648, 20.278], [-0.535, 5.428, 20.343], [-9.129, 2.684, 20.222], [-6.291, 5.342, 20.278], [-6.273, 2.622, 20.283], [-3.416, 5.35, 20.239], [-0.551, 2.711, 20.301], [-9.246, 5.437, 20.474]]}}], "notes_on_the_results": {"notes": ["in all of its cells the two crystals have mixed, so the interface isn't abrupt: the barrier there is that of the mixed layer found, and not of the contact's own crystal and face, and the interface energy includes the heat of that reaction, as far as this thin cell and short search let it go", "the search could add or remove atoms at the chemical potentials given, as if from a reservoir, and the interface energy includes what that gained; had the two crystals been their only source, with pure elements left over, the same cells would give 0.51 J/m², or less if those elements reacted in turn"]}, "run_times": ["structure search with the learned potential PET-MAD, 3 runs (87 to 145 atoms): 564 to 750 s each on 16 vCPUs (AMD EPYC, Intel Xeon).", "r²SCAN relaxation in our DFT code, 3 runs (87 to 145 atoms): 65 to 267 s each on 16 vCPUs (AMD EPYC, Intel Xeon).", "r²SCAN single point in our DFT code (145 atoms): 673 s on 16 vCPUs (AMD EPYC).", "r²SCAN single point in our DFT code, 2 runs (87 to 136 atoms): 73 to 163 s each on 16 vCPUs (AMD EPYC, Intel Xeon)."]}